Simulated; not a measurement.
{"formula": "Nb2RuGa3", "space_group": "P6_3/mmc", "property": "optical response and colour of a metal", "method": {"name": "r²SCAN", "program": "dft", "known_error": "In our tests on 21 metals, its reflectance near 633 nm missed the measured one by 4 percentage points in the median, but by 19 to 28 in copper, TiN and AuAl₂, and in an earlier test by 38 in VN."}, "notes": ["The spectrum is that of independent particles, without local fields or spin–orbit coupling. The free electrons' damping isn't calculated, but taken as 0.1 eV. The transitions between bands are smeared by 0.1 eV, and their lifetimes, which would smooth peaks and dips, are left out.", "A reflectance is a flat surface's at normal incidence, and the colour is that of its mirror reflection in daylight. They and ε are means over polarisations. The film is free-standing and has that mean ε, and the sunlight is AM1.5G. The sphere is far smaller than the wavelength, and a value for a range is a mean over photon energy. The dip is the lowest clear local minimum from 390 to 750 nm, and its place is only rough.", "The lowest plasmon is taken as the first energy at which ε₁ rises through zero with an ε₂ under 2, or under 5 if that zero is sharp. The strongest peak of energy loss can lie far higher. Over 8 eV ε₁ often grazes zero, so the plasmon can be many eV wide, and another zero could have counted. Its energy hasn't been tested against measurement."], "structure": {"cell": {"a": 5.125, "c": 8.044}, "sites": [["Nb", "4f", "1/3", "2/3", 0.0701], ["Ru", "2a", 0, 0, 0], ["Ga", "6h", 0.8295, 0.659, 0.25]], "relaxed_in": "r²SCAN", "starting_structure": "a calculated one from the Alexandria database"}, "values": {"unscreened_plasma_energy_of_free_electrons_eV": 3.3, "least_unscreened_plasma_energy_over_polarisations_eV": 3.19, "polarisation_of_plasmon_and_onset": "none, as they are those of the mean ε", "lowest_plasmon_eV": 18.82, "interband_onset_eV": null, "reflectance_percent": {"450 nm": 50, "550 nm": 51, "633 nm": 53, "650 nm": 54}, "permittivity_at_633_nm": {"ε1": 2.6, "ε2": 22}, "dip_in_reflectance": {"wavelength_nm": 460, "reflectance_percent": 49}, "interband_ε2": {"0.5 eV": 66, "0.75 eV": 51, "1 eV": 34, "1.25 eV": 28, "1.5 eV": 27, "2 eV": 21, "3 eV": 20, "5 eV": 12}, "colour_CIELAB": {"L*": 77, "a*": 1, "b*": 1, "C*": 1}, "sunlight_absorbed_by_an_opaque_piece_percent": 44, "daylight_through_a_10_nm_film_percent": 21, "width_of_hyperbolic_range_eV": 0.0, "absorption_of_a_small_sphere_in_water_um2_per_um3": {"400 to 700 nm": 12, "700 to 1350 nm": 4.5}, "mean_interband_ε2_from_800_to_2500_nm": 40}, "ground_state": {"method": "r²SCAN", "program": "dft", "energy_above_hull_meV_per_atom": 43, "magnetic_order": "none"}, "notes_on_the_results": {"notes": ["The free electrons' plasma energy is 3.30 eV (3.2 across c and 3.5 along c). The mean ε₁ first rises through zero at 0.44 eV, but with an ε₂ of 71 that is too damped to count as a plasmon. The lowest zero that is sharp, or has little loss, is the plasmon at 18.82 eV.", "Up to 8 eV, the mean ε₂ of the transitions between bands has a local peak of 12 at 6.8 eV. It is already over 1 at 0.3 eV, the lowest energy that is looked at, so no onset is given. A clear window, in which it stays under 1 just above the plasmon, is looked for only where the plasmon lies under 5 eV.", "At 633 nm, depending on the polarisation, it reflects 51% across c and 57% along c, a contrast of 7 points by the unrounded values.", "The absorption of a small sphere of it in water has no strong, clear peak between 0.5 and 5 eV, but rises to 42 μm² per μm³ by 5 eV. The sphere's plasmon needs ε₁ near −3.5 and a small ε₂.", "From 4.96 eV to 6.73 eV, ε₁ is negative for one polarisation and positive for another, and that is the widest of several such stretches. But to count as hyperbolic it has to be larger in size than ε₂ in both, and no such range is 0.05 eV wide. Within that stretch it comes nearest at 6.16 eV, where ε is 2.2 + 9.7i across c and −4.5 + 11i along c."]}, "run_times": {"this_property": ["r²SCAN single point with independent-particle optics (12 atoms, 486 k-points, 168 bands, k·p interpolation between the k-points): 3.1 min on 4 vCPUs (Intel Xeon)."]}}